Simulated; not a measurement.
{"formula": "ScAlO3", "space_group": "Pnma", "property": "Seebeck coefficient against doping and temperature", "of": {"carriers": "electrons"}, "method": {"name": "Boltzmann equation at a constant relaxation time, on r²SCAN's bands with spin–orbit coupling", "program": "The DFT code and BoltzTraP2 26.3.1", "known_error": "In our only tests with gaps over 1 eV in r²SCAN, on three oxides and TiCoSb, whose gaps reach 2.2 eV, it fell short of all 14 measured coefficients, typically by a third."}, "notes": ["BoltzTraP2 interpolated the bands from 111 k-points that symmetry leaves distinct, and misses further points near the edges by about 1 meV.", "Each mass is that of one parabolic band with as many electrons and the same conductivity or Seebeck coefficient.", "The values without an axis are for grains of all orientations side by side.", "While one sign of carrier conducts, the coefficient depends on how the relaxation time changes with energy, and not on its length. The second set of values has scattering in proportion to the density of states, which in doped crystals missed measurements by more, nearly always falling short, and sometimes had the wrong sign.", "Doping only moves the Fermi level in the static crystal's bands, which is crude at 10²¹ per cm³. Phonon drag and polarons are left out, and whether the crystal can be so doped or so heated isn't calculated.", "The remaining notes are on the crystal's structure and ground state.", "The gap in r²SCAN is typically 20 to 30% too narrow, by our tests."], "caution": "Some of these results are doubtful; see the notes after them.", "structure": {"cell": {"a": 5.223, "b": 7.211, "c": 4.928}, "sites": [["Sc", "4c", 0.0695, 0.25, 0.4783], ["Al", "4a", 0, 0, 0], ["O", "4c", 0.4555, 0.25, 0.6208], ["O", "8d", 0.1948, 0.5617, 0.6916]], "relaxed_in": "r²SCAN", "starting_structure": "a measured one from the Crystallography Open Database"}, "values": {"net_doping_per_cm3": [1e+18, 1e+19, 1e+20, 1e+21], "seebeck_coefficient_microvolt_per_K": {"300 K": [-728, -530, -332, -138], "600 K": [-799, -600, -402, -207], "900 K": [-843, -645, -447, -250]}, "seebeck_coefficient_with_scattering_by_density_of_states_microvolt_per_K": {"300 K": [-699, -501, -304, -110], "600 K": [-758, -560, -361, -163], "900 K": [-799, -601, -402, -204]}, "seebeck_coefficient_by_axis_microvolt_per_K": {"a": {"300 K": [-728, -530, -332, -138], "600 K": [-799, -601, -402, -208], "900 K": [-840, -642, -444, -247]}, "b": {"300 K": [-734, -537, -342, -190], "600 K": [-897, -699, -502, -312], "900 K": [-942, -743, -545, -348]}, "c": {"300 K": [-727, -529, -330, -135], "600 K": [-786, -588, -389, -192], "900 K": [-826, -628, -430, -232]}}, "conductivity_over_relaxation_time_1e18_per_ohm_m_s": {"300 K": [0.0079, 0.079, 0.78, 7.3], "600 K": [0.0057, 0.057, 0.56, 5.2], "900 K": [0.004, 0.04, 0.4, 3.7]}, "conductivity_over_relaxation_time_by_axis_1e18_per_ohm_m_s": {"a": {"300 K": [0.013, 0.13, 1.3, 12], "600 K": [0.0093, 0.093, 0.92, 8.5], "900 K": [0.0066, 0.066, 0.65, 6.1]}, "b": {"300 K": [0.00074, 0.0073, 0.072, 0.64], "600 K": [0.00086, 0.0086, 0.086, 0.89], "900 K": [0.00098, 0.0098, 0.098, 1.0]}, "c": {"300 K": [0.01, 0.1, 0.99, 9.2], "600 K": [0.0068, 0.068, 0.67, 6.1], "900 K": [0.0045, 0.045, 0.45, 4.1]}}, "fermi_level_above_the_conduction_band_bottom_eV": {"300 K": [-0.16, -0.1, -0.04, 0.04], "600 K": [-0.38, -0.26, -0.14, -0.01], "900 K": [-0.62, -0.44, -0.26, -0.08]}, "conductivity_mass_in_electron_masses": {"300 K": [3.6, 3.6, 3.6, 3.9], "600 K": [5.0, 5.0, 5.0, 5.5], "900 K": [7.0, 7.0, 7.1, 7.5]}, "seebeck_mass_in_electron_masses": {"300 K": [6.2, 6.1, 6.1, 5.4], "600 K": [5.3, 5.3, 5.3, 5.1], "900 K": [5.0, 5.0, 5.0, 4.9]}, "highest_power_factor_over_relaxation_time_1e10_W_per_m_K2_s": {"300 K": 15, "600 K": 22, "900 K": 23}, "doping_at_that_power_factor_per_cm3": {"300 K": 6e+20, "600 K": 1e+21, "900 K": 1e+21}, "seebeck_coefficient_at_that_power_factor_microvolt_per_K": {"300 K": -176, "600 K": -207, "900 K": -250}, "gap_of_these_bands_eV": 5.19}, "ground_state": {"method": "r²SCAN", "program": "dft", "energy_above_hull_meV_per_atom": 14, "magnetic_order": "none"}, "notes_on_the_results": {"notes": ["The bands have a gap of 5.19 eV, against a gap of 5.19 eV without spin–orbit coupling.", "Within 0.3 eV of their bottom, the conduction bands have minima at the zone-boundary point k = (0, 0.5, 0.5) (one valley, shared by 2 bands), at the zone-boundary point k = (0, 0.5, 0) (one valley, shared by 2 bands, 0.13 eV higher), at the zone-boundary point k = (0.5, 0, 0) (one valley, shared by 2 bands, 0.13 eV higher), at the zone-boundary point k = (0, 0.5, 0.5) (one valley, shared by 2 bands, 0.24 eV higher) and further off at other points. Here k is in the reciprocal axes of the conventional cell. Valleys with a barrier of under 15 meV between them count as one.", "The highest power factor is sought among the dopings of 10¹⁷ to 10²¹ per cm³ that give the coefficient the carriers' own sign, and leave the Fermi level within 0.5 eV of the gap. At 600 and 900 K it is still rising at one of those limits."]}, "run_times": {"this_property": ["r²SCAN+SOC single point with band energies, 3 runs (20 atoms, 72 k-points): from 15 s (bands at 4 k-points) to 64 s (bands at 97 k-points) on 16 vCPUs (AMD EPYC), summing to 2.0 min.", "BoltzTraP2, band interpolation and Boltzmann transport (20 atoms, 22 bands, 111 irreducible k-points): 10 s on 4 vCPUs (AMD EPYC).", "BoltzTraP2, band interpolation and search for valleys (20 atoms, 22 bands, 111 irreducible k-points): 4 s on 4 vCPUs (AMD EPYC).", "Together these used 32 vCPU-minutes."]}}